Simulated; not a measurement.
{"formula": "Co2IrGa3", "space_group": "P4/mmm", "property": "relaxed structure and formation energy", "method": {"name": "r²SCAN", "program": "dft", "known_error": "On magnetic metals in our tests, it missed measured formation enthalpies by 0.08 eV per atom and volumes by 2% on average. Its competing phases and elements may have used any of our builds. Put on one zero, their energies agreed within 0.13 meV per atom in nine of ten, but about one magnetic run in fifty ended in another state."}, "notes": ["A learned potential took the relaxation's first steps, and DFT finished it. No distortion of lower symmetry was looked for, except any that an order of spins or orbitals brings, so the crystal may be unstable against one.", "The values with spin–orbit coupling rest on a further run, with no atom moved and the spins started along c. All the others leave it out.", "The hull is built from a list of measured and predicted phases of these elements, in the same method. Most of those were relaxed by a learned potential and then loosely by DFT, which in a few left the potential's cell as it was.", "In our tests the cohesive energies of 22 transition metals missed by 0.4 eV per atom on average, and a compound carries its elements' errors in proportion.", "The states at the Fermi level are averaged over about 0.1 eV.", "A label such as Ga1 counts that element's sites, in the structure's order.", "The formation energy is relative to ferromagnetic fcc Co (lower in r²SCAN than its usual form), fcc Ir and α-Ga.", "Our list of phases has no other structure of this formula, so none was compared.", "r²SCAN puts the magnetic metals Cr, Fe and Co too low in energy beside many of their compounds, so one that has been made can seem unstable, most of all where that element is among its competing phases. In our tests, the formation energies of CoSb, Co₂P, Zr₂Co, HfCo₂, FeGe, FeSi and Cr₃Si lay about 0.1 to 0.2 eV per atom above measured ones, but those of Pt's alloys with Cr or Fe (CrPt₃, FePt, FePt₃ and Fe₃Pt) lay about as far below.", "r²SCAN can give a metal moments that are too large, or that the real one lacks, and can choose the wrong order."], "structure": {"cell": {"a": 2.944, "c": 8.591}, "sites": [["Co", "2g", 0, 0, 0.3399], ["Ir", "1a", 0, 0, 0], ["Ga", "1d", 0.5, 0.5, 0.5], ["Ga", "2h", 0.5, 0.5, 0.1827]], "relaxed_in": "r²SCAN", "before_relaxation": {"source": "a calculated one from the Alexandria database", "space_group": "P4/mmm", "cell": {"a": 2.964, "c": 8.732}, "sites": [["Co", "2g", 0, 0, 0.3398], ["Ir", "1a", 0, 0, 0], ["Ga", "1d", 0.5, 0.5, 0.5], ["Ga", "2h", 0.5, 0.5, 0.1827]]}}, "values": {"formation_energy_eV_per_atom": -0.274, "energy_above_hull_meV_per_atom": 40, "cohesive_energy_eV_per_atom": 4.46, "band_gap_eV": 0.0, "states_at_fermi_level_per_eV_per_atom": 0.25, "unenhanced_sommerfeld_coefficient_mJ_per_K2_per_mol_of_atoms": 0.58, "density_g_per_cm3": 11.58, "volume_Å3_per_atom": 12.41, "magnetic_order": "antiferromagnetic", "kind_of_order_is_decided_in_this_method": true, "net_moment_μB_per_formula_unit": 0.0, "formation_energy_with_spin_orbit_eV_per_atom": -0.265, "band_gap_with_spin_orbit_eV": 0.0, "states_at_fermi_level_with_spin_orbit_per_eV_per_atom": 0.25, "dimensions_of_bonding": 3, "is_polar": false, "nearest_neighbours_Å": {"Co–Ga": 2.48, "Ir–Ga": 2.61}, "neighbours": {"Co": "8 Ga (4 at 2.48 and 4 at 2.50 Å), 1 Co at 2.75 Å and 1 Ir at 2.92 Å", "Ir": "8 Ga at 2.61 Å, 2 Co at 2.92 Å and 4 Ir at 2.94 Å", "Ga1": "8 Co at 2.50 Å and 6 Ga (2 at 2.73 and 4 at 2.94 Å)", "Ga2": "4 Co at 2.48 Å, 4 Ir at 2.61 Å and 5 Ga (1 at 2.73 and 4 at 2.94 Å)"}, "lowest_mixture_of_other_formulas": [{"formula": "CoGa", "space_group": "Pm-3m", "share_of_atoms": 0.444, "formation_energy_eV_per_atom": -0.189, "structure_is_from": "the Materials Project"}, {"formula": "Ir3Ga5", "space_group": "P-4n2", "share_of_atoms": 0.444, "formation_energy_eV_per_atom": -0.517, "structure_is_from": "the Materials Project"}, {"formula": "Co", "share_of_atoms": 0.111}], "energy_above_that_mixture_meV_per_atom": 40}, "notes_on_the_results": {"notes": ["Its electrons could fill whole bands, but these overlap the next by at least 1.66 eV."]}, "run_times": {"relaxation_and_ground_state": ["The learned potential PET-OMat, first guess at the structure, which DFT may not use (6 atoms): 11 s on 4 vCPUs (AMD EPYC).", "r²SCAN single point, 14 runs: from 6 s (6 atoms, 128 k-points, spin-polarised) to 28 s (12 atoms, 400 k-points, spin-polarised, light settings) on 4 vCPUs (AMD EPYC), summing to 3.8 min.", "r²SCAN single point, 4 runs (12 atoms, spin-polarised, light settings): from 10 s (300 k-points) to 12 s (400 k-points) on 16 vCPUs (AMD EPYC), summing to 45 s.", "r²SCAN relaxation, 2 runs (6 atoms, spin-polarised): 10 s (1,152 k-points, 4 steps) and 11 s (486 k-points, 6 steps) on 16 vCPUs (AMD EPYC).", "r²SCAN relaxation (6 atoms, 486 k-points, spin-polarised, 6 steps): 19 s on 4 vCPUs (AMD EPYC).", "r²SCAN single point (12 atoms, 294 k-points, spin-polarised, light settings): 41 s on 4 vCPUs (AMD EPYC).", "r²SCAN single point with band energies (6 atoms, 1,152 k-points, bands at 278 k-points, spin-polarised): 19 s on 16 vCPUs (AMD EPYC).", "r²SCAN single point with density of states (6 atoms, 288 k-points, 2,304-point k-mesh for the density of states, spin-polarised): 31 s on 4 vCPUs (AMD EPYC).", "r²SCAN+SOC single point with density of states (6 atoms, 288 k-points, 2,304-point k-mesh for the density of states): 27 s on 16 vCPUs (AMD EPYC).", "Together these used 52 vCPU-minutes."]}}